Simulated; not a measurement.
{"formula": "ScTi3Ni4", "space_group": "R-3m", "property": "plasma frequency and Fermi velocity", "method": {"name": "r²SCAN", "program": "The DFT code and BoltzTraP2 26.3.1", "known_error": "In our tests on 28 metals, its plasma frequencies missed the measured ones by 13% in the median and were mostly too high, most of all in the magnets Fe and FeSn, at 1.7 and 2.6 times the measured."}, "notes": ["BoltzTraP2 interpolated the bands from 1513 irreducible k-points. The sums over the Fermi surface are at 300 K, without spin–orbit coupling. The plasma frequency is Drude's, unscreened. All electrons are taken to have one mean free path λ, which isn't calculated. Correlations that make electrons heavier are left out.", "These are the figures of the magnetic order that is given, and can change much with that order."], "caution": "The crystal's structure or ground state is in some doubt; see the notes after the results.", "structure": {"cell": {"a": 4.207, "c": 22.13}, "sites": [["Sc", "3a", 0, 0, 0], ["Ti", "3b", 0, 0, 0.5], ["Ti", "6c", 0, 0, 0.2498], ["Ni", "6c", 0, 0, 0.1309], ["Ni", "6c", 0, 0, 0.3935]], "relaxed_in": "r²SCAN", "starting_structure": "a calculated one from the Alexandria database"}, "values": {"plasma_frequency_eV": 2.85, "rms_fermi_velocity_1e5_m_per_s": 2.56, "resistivity_times_mean_free_path_1e-16_ohm_m2": 16.8, "lowest_plasma_frequency_eV": 2.26, "highest_plasma_frequency_eV": 3.11, "resistivity_times_mean_free_path_along_best_axis_1e-16_ohm_m2": 14.8, "resistivity_times_mean_free_path_along_worst_axis_1e-16_ohm_m2": 23.0, "spin_polarisation_of_current_percent": 5}, "ground_state": {"method": "r²SCAN", "program": "dft", "energy_above_hull_meV_per_atom": 51, "magnetic_order": "ferromagnetic", "kind_of_order_is_decided_in_this_method": false}, "notes_on_the_results": {"notes": ["The plasma frequency is 3.11 eV in the ab plane and 2.26 along c, with a root mean square of 2.85.", "The resistivity times λ is 14.8 × 10⁻¹⁶ Ω m² in the ab plane and 23.0 along c, with a harmonic mean of 16.8.", "The mean plasma frequency is 2.07 eV for the majority spin and 1.97 eV for the minority spin, which add in squares. In these sums the two spins have 0.43 and 0.25 states per eV and atom, with root-mean-square velocities of 2.33 and 2.90 × 10⁵ m/s. With one relaxation time, the current's spin polarisation is 5%, in favour of the majority spin.", "The remaining notes are on the crystal's structure and ground state.", "The magnetic order is undecided, since the lowest states are too close to rank with confidence. DFT often gives a metal weak moments that the real one lacks, so this one's may not be real."]}, "run_times": {"this_property": ["r²SCAN single point with band energies, 9 runs (8 atoms, 864 k-points, spin-polarised): from 17 s (bands at 88 k-points) to 28 s (bands at 320 k-points) on 16 vCPUs (AMD EPYC), summing to 3.5 min.", "BoltzTraP2, band interpolation and Boltzmann transport, 4 runs (8 atoms, 13 bands): from 6 s (88 irreducible k-points) to 16 s (1,513 irreducible k-points) on 4 vCPUs (AMD EPYC), summing to 36 s.", "Together these used 59 vCPU-minutes."]}}